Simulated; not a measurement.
{"formula": "YF3", "space_group": "Cmcm", "property": "Bader charges", "method": {"name": "r²SCAN, with Bader's analysis of the density", "program": "our DFT code", "known_error": "In our tests on over 100 crystals, our DFT code's and VASP's mean charges of an element differed by 0.01 e in the median, and by about 0.3 e at most, in perchlorates, where our DFT code's match a calculation with all the electrons."}, "notes": ["A Bader charge is not an oxidation state: in a salt it's usually smaller, and in an alloy it also counts how the atoms share the space.", "Our own script averages the atoms' charges, and gives any maximum of the density on a bond between two like atoms of a non-metal or metalloid to those atoms.", "The remaining notes are on the crystal's structure and ground state.", "The gap of a halide in r²SCAN is typically 25 to 35% too narrow, by our tests."], "structure": {"cell": {"a": 3.588, "b": 7.747, "c": 6.886}, "sites": [["Y", "4c", 0, 0.2511, 0.25], ["F", "4c", 0, 0.5506, 0.25], ["F", "8f", 0, 0.1565, 0.5663]], "relaxed_in": "r²SCAN", "starting_structure": "a calculated one from the Open Quantum Materials Database"}, "values": {"mean_charges_e": {"Y": 2.43, "F": -0.81}, "mean_basin_volumes_Å3": {"Y": 11.6, "F": 12.1}}, "ground_state": {"method": "r²SCAN", "program": "our DFT code", "energy_above_hull_meV_per_atom": 27, "magnetic_order": "none"}, "notes_on_the_results": {"notes": ["The remaining notes are on the crystal's structure and ground state.", "The crystal lies 27 meV per atom above another structure of this formula, a measured one (COD 4124705) in space group Pnma."]}, "run_times": {"this_property": ["Our DFT code, r²SCAN single point with Bader charges (8 atoms, 432 k-points): 8 s on 4 vCPUs (AMD EPYC)."]}}